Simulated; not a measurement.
{"formula": "Fr2MgTe2", "space_group": "Ibam", "property": "refractive index and optical absorption", "method": {"name": "r²SCAN+rVV10 by independent particles, moved to HSE06's gap, without excitons, local fields, phonons or spin–orbit coupling", "program": "dft", "known_error": "In our tests on 54 crystals with direct gaps over 1.2 eV, it missed the refractive index measured below the gap by 3% on average, while Abbe numbers were about a quarter too high, and absorption near the edge was often only half the measured."}, "notes": ["If p, d or f levels of Te form a band edge, spin–orbit coupling mixes them, which can brighten a weak or forbidden transition, though not one that parity forbids.", "The onsets share the error of HSE06's gap. In our tests on 150 semiconductors to which it gave 1 to 4 eV, HSE06 missed the measured gap by 0.3 eV on average, and was up to about 1 eV too narrow in ionic ones.", "The remaining notes are on the crystal's structure and ground state.", "Nearly all the compounds of Fr from which the hull is built are copies of like elements' compounds, so a missing competing phase is likelier than usual.", "The gap in r²SCAN+rVV10 is typically 20 to 30% too narrow, by our tests."], "caution": "Some of these results are doubtful; see the notes after them.", "structure": {"cell": {"a": 8.09, "b": 15.538, "c": 7.296}, "sites": [["Fr", "8j", 0.1646, 0.3524, 0], ["Mg", "4a", 0, 0, 0.25], ["Te", "8j", 0.1836, 0.0999, 0]], "relaxed_in": "r²SCAN+rVV10", "starting_structure": "a guess, made by putting other elements into another crystal's structure, with its cell estimated from like compounds, by learned potentials and a fit to DFT's volumes"}, "values": {"refractive_index_at_long_wavelengths": 2.11, "electronic_permittivity": 4.44, "refractive_index_at_589_nm": 2.24, "refractive_index_at_589_nm_by_polarisation": {"along a": 2.22, "along b": 2.22, "along c": 2.27}, "birefringence_at_long_wavelengths": 0.043, "birefringence_at_589_nm": 0.053, "abbe_number": 11, "onset_of_direct_absorption_at_1_per_μm_eV": 3.07, "onset_above_band_gap_eV": 0.39, "onset_of_direct_absorption_at_10_per_μm_eV": 3.75, "direct_absorption_at_589_nm_per_μm": 0, "efficiency_of_an_ideal_solar_cell_0.5_μm_thick_by_direct_absorption_percent": 3.3}, "ground_state": {"method": "r²SCAN+rVV10", "program": "dft", "energy_above_hull_meV_per_atom": 0, "magnetic_order": "none"}, "notes_on_the_results": {"notes": ["Every transition is moved up by 0.35 eV, which makes the least direct gap 2.97 eV, as in HSE06. The band gap in HSE06 is 2.68 eV, and without phonons nothing is absorbed between the two.", "The transition across r²SCAN+rVV10's least direct gap, at Γ, is forbidden or nearly so: its Kane energy 2|p|²/m is under 0.01 eV. The first transition at that point whose mean Kane energy is 1 eV or more lies 0.09 eV higher.", "The polarisations' onsets lie close together: their spread, from where one reaches 1 per μm to where all do, is 0.01 eV.", "Up to 10 eV, the mean ε₂, smoothed by 0.1 eV, has a peak of 7.8 at 5.1 eV.", "Sunlight (AM1.5G) offers 4.2 mA/cm² above the band gap of 2.68 eV, of which a film 500 nm thick on a mirror, with no reflection at its front, absorbs 1.5 by direct transitions. With only the radiative loss of a perfect absorber with that gap, a film's efficiency would be 3.3%.", "Spin–orbit coupling, which is left out, narrows the least direct gap by 0.24 eV, and may move the onsets by as much. The Abbe number would be lower, with the edge so near to blue light."]}, "run_times": {"this_property": ["HSE06 single point with band energies (10 atoms, 32 k-points, bands at 5 k-points): 37 s on 32 vCPUs (Intel Xeon).", "r²SCAN+rVV10 single point with independent-particle optics, 2 runs (10 atoms, 48 k-points): 71 s (1 k-point for the optics, 29 empty bands) and 11 min (76 empty bands, k·p interpolation between the k-points) on 4 vCPUs (Intel Xeon).", "Together these used 68 vCPU-minutes."]}}